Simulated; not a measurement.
{"formula": "C4H10Sb", "space_group": "P-1", "property": "orbital make-up of the electronic states", "method": {"name": "r²SCAN+rVV10, with Löwdin's projections of the states", "program": "our DFT code", "known_error": "In our tests on 61 crystals, our DFT code and VASP agreed within 0.05 eV on a centre and 1 point on a share nine times in ten, but another choice of orbitals often changes a share by 10 to 60% of itself, and typically moves a centre by 0.1 eV, or by 0.3 for an early metal's d and 0.7 for a metal's p."}, "notes": ["Our DFT code projects the states on free atoms' orbitals, made orthogonal by Löwdin's method, and our own script averages over energy, so counts and shares are approximate.", "A shell's centre is the mean energy of the middle 80% of its filled states, over all its element's atoms, and its marks are the means around their 10% and 90% points. Its count includes its share of the bonds, so a formally empty shell has one too.", "Energies are from the valence-band top, and states are counted down to −12 eV, or −17 for C 2p, Sb 5s and Sb 5p. A shell may have gaps between its marks, so its centre is a mean and needn't be a level. Weight in a distant band can pull a mark far out, and the centre too.", "The shares of the highest filled and the lowest empty state are means over any states that are degenerate with them. Those within 0.3 eV can differ, since a flatter band nearby can outweigh that state.", "The rest of the states lies in shells that aren't named, such as most elements' outer s, or in no orbital, as between the atoms.", "These states are calculated without spin–orbit coupling, which would split Sb 5p."], "caution": "The crystal's structure or ground state is in some doubt; see the notes after the results.", "structure": {"cell": {"a": 6.341, "b": 8.704, "c": 11.503, "alpha": 109.9, "beta": 92.09, "gamma": 100.67}, "sites": [["C", "2i", 0.1079, 0.2224, 0.0238], ["C", "2i", 0.1771, 0.6631, 0.4776], ["C", "2i", 0.2168, 0.1522, 0.3416], ["C", "2i", 0.2427, 0.1535, 0.9192], ["C", "2i", 0.2696, 0.8164, 0.4464], ["C", "2i", 0.292, 0.6129, 0.7924], ["C", "2i", 0.3132, 0.5053, 0.8703], ["C", "2i", 0.3384, 0.0275, 0.261], ["Sb", "2i", 0.221, 0.2388, 0.7612], ["Sb", "2i", 0.2341, 0.7668, 0.2471], ["H", "2i", 0.065, 0.8202, 0.0067], ["H", "2i", 0.0036, 0.6202, 0.4492], ["H", "2i", 0.0475, 0.126, 0.3048], ["H", "2i", 0.1421, 0.359, 0.0601], ["H", "2i", 0.1238, 0.598, 0.7575], ["H", "2i", 0.1396, 0.1824, 0.1021], ["H", "2i", 0.1928, 0.9204, 0.4927], ["H", "2i", 0.2009, 0.017, 0.8806], ["H", "2i", 0.2195, 0.1523, 0.4367], ["H", "2i", 0.2164, 0.5335, 0.9486], ["H", "2i", 0.2007, 0.6888, 0.5777], ["H", "2i", 0.2537, 0.5586, 0.4317], ["H", "2i", 0.2882, 0.2796, 0.3473], ["H", "2i", 0.3311, 0.0263, 0.1656], ["H", "2i", 0.3526, 0.7459, 0.8461], ["H", "2i", 0.3835, 0.5808, 0.7118], ["H", "2i", 0.4148, 0.1892, 0.9525], ["H", "2i", 0.4428, 0.8578, 0.4748], ["H", "2i", 0.4808, 0.5246, 0.9074], ["H", "2i", 0.5093, 0.0601, 0.2964]], "relaxed_in": "r²SCAN+rVV10", "starting_structure": "a measured one from the Crystallography Open Database"}, "values": {"filled_shells": {"C 2p": {"electrons_per_atom": 3.4, "centre_eV": -5.99, "lower_mark_eV": -9.4, "upper_mark_eV": -3.2}, "Sb 5s": {"electrons_per_atom": 1.6, "centre_eV": -8.53, "lower_mark_eV": -12.6, "upper_mark_eV": -3.3}, "Sb 5p": {"electrons_per_atom": 2.9, "centre_eV": -2.74, "lower_mark_eV": -8.3, "upper_mark_eV": -0.9}, "H 1s": {"electrons_per_atom": 0.7, "centre_eV": -6.14, "lower_mark_eV": -10.3, "upper_mark_eV": -3.8}}, "shares_within_0.3_eV_of_the_valence_band_top_percent": {"Sb 5p": 81, "Sb 5s": 10, "H 1s": 3, "C 2p": 3, "the rest": 3}, "shares_within_0.3_eV_of_the_conduction_band_bottom_percent": {"Sb 5p": 81, "Sb 5s": 5, "C 2p": 3, "H 1s": 3, "the rest": 8}, "shares_of_the_highest_filled_state_percent": {"Sb 5p": 81, "Sb 5s": 10, "H 1s": 3, "C 2p": 3, "the rest": 3}, "shares_of_the_lowest_empty_state_percent": {"Sb 5p": 80, "Sb 5s": 5, "C 2p": 4, "H 1s": 4, "the rest": 8}}, "ground_state": {"method": "r²SCAN+rVV10", "program": "our DFT code", "energy_above_hull_meV_per_atom": 109, "magnetic_order": "none"}, "notes_on_the_results": {"notes": ["The remaining notes are on the crystal's structure and ground state.", "Its volume ends 6% smaller than in the measured structure from which it began. The calculation leaves out thermal and zero-point expansion.", "In our tests on crystals of molecules, so narrow a gap in r²SCAN+rVV10 was typically 25 to 40% narrower than HSE06's, which may itself be too narrow."]}, "run_times": {"this_property": ["Our DFT code, r²SCAN+rVV10 single point with density of states (60 atoms, 36 k-points, 378-point k-mesh for the density of states): 2.3 min on 16 vCPUs (AMD EPYC)."]}}